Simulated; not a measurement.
{"formula": "C6H8AgBF4N4", "space_group": "P-1", "property": "band gap", "method": {"name": "HSE06, without phonons or spin–orbit coupling, but for the values that name the coupling", "program": "dft", "known_error": "In our tests on crystals of molecules or rare-gas atoms, HSE06's gap was 2 to 4.6 eV narrower than our G₀W₀'s and 3.8 narrower than one measured band gap, though 0.3 above one edge of absorption."}, "notes": ["Coordinates of k are in the reciprocal axes of the conventional cell."], "structure": {"cell": {"a": 5.125, "b": 7.8, "c": 12.433, "alpha": 77.89, "beta": 88.11, "gamma": 89.76}, "sites": [["Ag", "1a", 0, 0, 0], ["Ag", "1g", 0, 0.5, 0.5], ["B", "2i", 0.0717, 0.1079, 0.6989], ["C", "2i", 0.3075, 0.3086, 0.0311], ["C", "2i", 0.3376, 0.3271, 0.9181], ["C", "2i", 0.3453, 0.3447, 0.3296], ["C", "2i", 0.4957, 0.531, 0.6378], ["C", "2i", 0.4614, 0.185, 0.3706], ["C", "2i", 0.4745, 0.7868, 0.9256], ["N", "2i", 0.2959, 0.6094, 0.5809], ["N", "2i", 0.3263, 0.782, 0.5766], ["N", "2i", 0.3212, 0.8241, 0.0067], ["N", "2i", 0.4385, 0.7532, 0.1008], ["H", "2i", 0.1489, 0.3562, 0.0756], ["H", "2i", 0.2191, 0.3889, 0.8509], ["H", "2i", 0.1705, 0.3668, 0.283], ["H", "2i", 0.1921, 0.8678, 0.5388], ["H", "2i", 0.4117, 0.0536, 0.3643], ["H", "2i", 0.3572, 0.7691, 0.1736], ["H", "2i", 0.4217, 0.8325, 0.8413], ["H", "2i", 0.5139, 0.3904, 0.6517], ["F", "2i", 0.0456, 0.1009, 0.587], ["F", "2i", 0.0209, 0.0471, 0.2342], ["F", "2i", 0.075, 0.7491, 0.2788], ["F", "2i", 0.3346, 0.133, 0.7177]], "relaxed_in": "r²SCAN+rVV10", "starting_structure": "a measured one from the Crystallography Open Database"}, "values": {"band_gap_eV": 4.78, "gap_type": "indirect", "valence_top_at": "zone-boundary point k = (0, 0.5, 0.5)", "conduction_bottom_at": "Γ", "least_direct_gap_eV": 4.87, "least_direct_gap_at": "zone-boundary point k = (0, 0.5, 0)", "band_gap_with_spin_orbit_eV": 4.76}, "ground_state": {"method": "r²SCAN+rVV10", "program": "dft", "energy_above_hull_meV_per_atom": 230, "band_gap_eV": 3.72, "magnetic_order": "none"}, "notes_on_the_results": {"notes": ["The gap with spin–orbit coupling is HSE06's, less the 0.02 eV that the coupling takes from the gap in r²SCAN on this structure.", "The remaining notes are on the crystal's structure and ground state.", "Its volume ends 11% smaller than in the measured structure from which it began. The calculation leaves out thermal and zero-point expansion."]}, "run_times": {"this_property": ["HSE06 single point with band energies (48 atoms, 12 k-points, bands at 5 k-points): 56 s on 16 vCPUs (Intel Xeon).", "r²SCAN single point, 2 runs (48 atoms): 10 s (24 k-points) and 28 s (96 k-points) on 16 vCPUs (Intel Xeon).", "r²SCAN single point with band energies, 3 runs (48 atoms, 24 k-points): from 14 s (bands at 30 k-points) to 52 s (bands at 110 k-points) on 16 vCPUs (Intel Xeon), summing to 98 s.", "r²SCAN+SOC single point with band energies (48 atoms, 24 k-points, with a search for the band edges over many further k-points): 29 s on 16 vCPUs (Intel Xeon).", "Together these used 59 vCPU-minutes.", "Of these, the runs added for a study of the band edges with spin–orbit coupling (methods run: r²SCAN, r²SCAN+SOC) used 44 vCPU-minutes.", "A calculation may also rest on runs that weren't added for it."]}}